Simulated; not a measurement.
{"formula": "KAg2F4", "space_group": "C2/c", "property": "effective masses", "method": {"name": "r²SCAN without spin–orbit coupling or phonons, as the bare bands' conductivity masses, averaged over each edge's carriers at 300 K", "program": "The DFT code and BoltzTraP2 26.3.1"}, "notes": ["A carrier's mass is the harmonic mean over directions.", "The distance to the next band is the least at one k-point, among the states within 0.1 eV of the edge.", "The moments are held in their order, which a real crystal may have lost at 300 K. Another order, even of nearly the same energy, can halve or double a heavy mass.", "Values are capped at 50 mₑ. A heavier mass is only rough, and the interpolation's noise can make it far too light.", "The remaining notes are on the crystal's structure and ground state.", "r²SCAN can choose the wrong magnetic order, or give one to a crystal that really has none."], "caution": "Some of these results are doubtful; see the notes after them.", "structure": {"cell": {"a": 8.832, "b": 11.459, "c": 6.061, "beta": 132.05}, "sites": [["K", "4e", 0, 0.3794, 0.25], ["Ag", "4a", 0, 0, 0], ["Ag", "4c", 0.25, 0.25, 0], ["F", "8f", 0.1315, 0.1837, 0.5911], ["F", "8f", 0.2038, 0.4203, 0.8367]], "relaxed_in": "r²SCAN", "starting_structure": "a calculated one from the Alexandria database"}, "values": {"electron_mass_mₑ": 12, "electron_masses_by_direction_mₑ": {"at 19° from c": 8.9, "along b": 9.4, "at 19° from the normal to the bc plane": 24}, "electron_density_of_states_mass_mₑ": 9.5, "effective_density_of_conduction_states_at_300_K_per_cm3": 7.3e+20, "distance_to_the_next_conduction_band_of_its_spin_eV": 0.01, "hole_mass_mₑ": 28, "hole_masses_by_direction_mₑ": {"at 21° from the normal to the bc plane": 21, "along b": 22, "at 21° from c": "over 50"}, "hole_density_of_states_mass_mₑ": 20, "effective_density_of_valence_states_at_300_K_per_cm3": 2.2e+21, "distance_to_the_next_valence_band_of_its_spin_eV": 0.0}, "ground_state": {"method": "r²SCAN", "program": "dft", "energy_above_hull_meV_per_atom": 26, "magnetic_order": "antiferromagnetic", "kind_of_order_is_decided_in_this_method": false}, "notes_on_the_results": {"notes": ["Holes: 21.0 mₑ at 21° from the normal to the bc plane, 21.5 along b and 67 at 21° from c, with a harmonic mean of 27.5. Their density-of-states mass, with all bands and valleys, is 20.0 mₑ. At the edge's own wavevector, the next band of its spin lies 0.09 eV lower. Among the states within 0.1 eV of the edge, that vertical distance falls to zero.", "The gap of these bands, 0.46 eV, is well under HSE06's, 1.71, so their edges may be other states than the real ones, or have other shapes.", "The magnetic cell is twice as large as the crystal's primitive cell. That folds the bands, so the next band can be the same one, brought from another wavevector.", "The remaining notes are on the crystal's structure and ground state.", "The crystal's relaxation began in space group I4_1/a with 14 atoms in the primitive cell, and didn't keep that symmetry.", "Another structure of this formula, one built by analogy in space group P2_1/m, lies 10 meV per atom below the crystal.", "Against the structure on which the magnetic orders were first compared, the lowest one's relaxation strains the crystal by up to 4.1% and shifts atoms by up to 0.09 Å.", "Without a U, the gap in r²SCAN of a compound with moments on an open d shell can be several times too narrow."], "on_the_method": {"known_error": "We have no test on magnets or on bands as narrow as its electrons' and holes', whose masses depend strongly on the functional, and whose real carriers often hop as small polarons."}}, "run_times": {"this_property": ["r²SCAN single point with band energies, 6 runs (28 atoms, 216 k-points, spin-polarised): from 33 s (bands at 1 k-point) to 8.0 min (bands at 320 k-points) on 16 vCPUs, summing to 18 min.", "BoltzTraP2, band interpolation and Boltzmann transport (28 atoms, 12 bands, 291 irreducible k-points): 7 s on 4 vCPUs (AMD EPYC).", "Together these used 4.9 vCPU-hours."]}}